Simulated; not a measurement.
{"formula": "Hf5Nb", "space_group": "P-62m", "property": "plasma frequency and Fermi velocity", "method": {"name": "r²SCAN", "program": "The DFT code and BoltzTraP2 26.3.1", "known_error": "In our tests on 28 metals, its plasma frequencies missed the measured ones by 13% in the median and were mostly too high, most of all in the magnets Fe and FeSn, at 1.7 and 2.6 times the measured."}, "notes": ["BoltzTraP2 interpolated the bands from 330 irreducible k-points. The sums over the Fermi surface are at 300 K, without spin–orbit coupling. The plasma frequency is Drude's, unscreened. All electrons are taken to have one mean free path λ, which isn't calculated. Correlations that make electrons heavier are left out."], "values": {"plasma_frequency_eV": 3.23, "rms_fermi_velocity_1e5_m_per_s": 2.8, "resistivity_times_mean_free_path_1e-16_ohm_m2": 14.4, "lowest_plasma_frequency_eV": 2.96, "highest_plasma_frequency_eV": 3.72, "resistivity_times_mean_free_path_along_best_axis_1e-16_ohm_m2": 10.3, "resistivity_times_mean_free_path_along_worst_axis_1e-16_ohm_m2": 18.1}, "structure": {"cell": {"a": 5.468, "c": 5.018}, "sites": [["Hf", "2c", "1/3", "2/3", 0], ["Hf", "3g", 0.3237, 0, 0.5], ["Nb", "1a", 0, 0, 0]], "relaxed_in": "r²SCAN", "starting_structure": "a calculated one from the Open Quantum Materials Database"}, "ground_state": {"method": "r²SCAN", "program": "dft", "energy_above_hull_meV_per_atom": 86, "magnetic_order": "none"}, "notes_on_the_results": {"notes": ["The plasma frequency is 2.96 eV in the ab plane and 3.72 along c, with a root mean square of 3.23. On their own k-mesh, these sums have 1.11 states per eV and atom at the Fermi level.", "The resistivity times λ is 18.1 × 10⁻¹⁶ Ω m² in the ab plane and 10.3 along c, with a harmonic mean of 14.4."]}, "run_times": {"this_property": ["r²SCAN single point with band energies, 2 runs (6 atoms, 392 k-points): 24 s (bands at 60 k-points) and 35 s (bands at 133 k-points) on 4 vCPUs (Intel Xeon).", "r²SCAN single point with band energies, 3 runs (6 atoms, 392 k-points): from 12 s (bands at 320 k-points) to 22 s (bands at 330 k-points) on 16 vCPUs, summing to 48 s.", "BoltzTraP2, band interpolation and Boltzmann transport, 3 runs (6 atoms, 7 bands): from 3 s (60 irreducible k-points) to 4 s (330 irreducible k-points) on 4 vCPUs (AMD EPYC), summing to 10 s.", "Together these used 17 vCPU-minutes."]}}